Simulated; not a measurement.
{"property": "how strain changes a hop's barrier", "host": "bixbyite Y2O3", "formula": "Y2O3", "defect": "an interstitial Sn", "symbol": "Sn_i", "method": "Plane-wave PAW DFT in our DFT code, in a supercell of 160 sites with one k-point away from Γ, Gaussian smearing of 0.01 eV and no symmetry, at 0 K and without vibrations, dispersion or spin–orbit coupling. The starts are the lowest form and the highest saddle of the lowest path for long-range travel that a search with elastic bands had found in r²SCAN, without strain and with an older build. r²SCAN relaxed the atoms to 0.005 eV/Å without strain, and to 0.01 at each strain of the series. The saddle, to twice those forces, came from a minimum-mode search that tested its curvature and order once but not its ends, and was mostly followed by relaxations across that mode and our own Newton steps along it. HSE06 and PBEsol each moved the atoms again, without strain. Each method has its own lattice and elastic constants, and its cutoff's middle is 570 eV in r²SCAN, 510 eV in HSE06 and 510 eV in PBEsol. Each relaxed cell was searched for lower electronic states. A strained one starts from the unstrained structure and magnetic order, so another form may come lower under strain. Dipoles come from the stress less the perfect supercell's, averaged over the defect's own symmetry. Charged formation energies have Kumagai and Oba's correction, with r²SCAN's static permittivity and its slope in the strain. Their dipoles take the band edge's own slope, in place of the program's estimated offset. A barrier is a plain difference of energies.", "known_error": "This kind missed its check against measurements. The main methods missed five measured migration volumes, all small, by 93% of their mean size on average. Only one was in a host with a gap, germanium, where r²SCAN has the right sign but over twice the size. No saddle's anisotropy was checked. A migration volume can depend on the supercell's size, mostly in oxides and Ge. In r²SCAN a larger supercell changed 13 of 77 migration volumes by over 10% and 0.5 Å³, with a median of 19% among those. Ten of them were among the 32 in oxides, and two among the five in Ge.", "definitions": "Strain and stress are positive in tension. The conventional cell's a lies along x and its b in the plane of x and y, and tensors are listed as xx, yy, zz, yz, xz and xy. The elastic dipole is minus the formation energy's slope in the strain, with the atoms' chemical potentials fixed. The relaxation volume is that energy's slope in the pressure, where 1 Å³ is 6.24 meV/GPa. It's the crystal's change of volume at a fixed number of sites. An atom's listed neighbours are only its nearest, and may leave out bonds that are over about a tenth longer. A charged defect's values depend on where its electrons go, and have the Fermi level tied to the valence band's top unless they name the conduction band. Where a strain splits either edge, dipoles and slopes take its mean. The barrier is the saddle's energy over the lowest form's, which needn't lie beside it, and leaves out the defect's formation. The migration dipole is the saddle's less the mean over the lowest form's orientations, and a positive migration volume means that pressure raises the barrier. Under biaxial strain the crystal is a film on the named plane with a free face, and under uniaxial stress a bar along the named direction with free sides, both by linear elasticity. Slopes are for the printed orientation under each equivalent plane or direction. The series takes at each sign the one that lowers the energy most, as if the defect could turn, and does so for the form and the saddle separately, so it gives the easiest copy of this hop, which needn't be enough for long-range travel. The barrier's slopes hold only while a strain splits the lowest form's orientations by less than kT.", "notes": ["This charge needn't be the stable one at a given Fermi level.", "The series changes the barrier by more than the margin at which the search met another form. No such rival was strained, so at the larger strains this needn't be the barrier to travel.", "In r²SCAN the correction for the charge's images gives +5 Å³ of the relaxation volume of the lowest form, which is less sure for that."], "host_crystal": {"space_group": "Ia-3", "a_b_c_Å": {"r²SCAN": [10.609, 10.609, 10.609], "HSE06": [10.587, 10.587, 10.587], "PBEsol": [10.544, 10.544, 10.544]}, "volume_per_atom_Å3": {"r²SCAN": 14.93, "HSE06": 14.83, "PBEsol": 14.65}, "bulk_modulus_GPa": {"r²SCAN": 149, "HSE06": 149, "PBEsol": 149}, "elastic_constants_in_r²SCAN_GPa": {"C11": 223, "C12": 112, "C44": 75}, "band_gap_eV": {"r²SCAN": 4.67, "HSE06": 5.69, "PBEsol": 4.12}, "gap_under_pressure_meV_per_GPa": {"r²SCAN": 27.2, "HSE06": 28.9, "PBEsol": 25.6}}, "lowest_form": {"charge": 4, "net_spin_μB": 0, "structure_in_r²SCAN": {"point_group_within_0.1_Å": "3", "in_words": "One Sn lies between the sites, with 6 O at 2.08 to 2.15 Å and 4 Y at 2.86 to 2.88 Å. One Y has 3 O at 2.15 Å, 3 O at 2.47 Å and 1 Sn at 2.88 Å, and lies 0.65 Å from a site of Y, which in the perfect crystal has 6 neighbours at a mean 2.28 Å. The host's other largest moves are O by 0.39 Å, O by 0.39 Å, O by 0.39 Å and Y by 0.33 Å.", "nearest_atoms_Å": ["Y -0.83 -0.83 0.83", "Sn 0.83 0.83 -0.83", "O 0.88 0.90 1.25", "O -1.25 0.88 -0.90", "O 0.90 -1.24 -0.88", "O -2.02 0.62 1.90", "O 0.92 2.97 -0.65", "O 0.65 0.92 -2.97", "O 0.62 -1.90 2.02", "O 2.97 0.65 -0.92", "O -1.90 -2.02 -0.62", "Y 2.38 -0.64 -2.74", "Y -0.64 2.74 -2.38", "Y 2.74 2.38 0.64"]}, "Bader_charges_and_volumes_in_r²SCAN": "Sn +2.37 e and 10.0 Å³; Y +2.16 e and 13.0 Å³; the perfect host's O -1.47 e and 16.2 Å³; the perfect host's Y +2.21 e and 12.9 Å³", "elastic_dipole_eV": {"r²SCAN": [13.8, 13.8, 13.8, -0.8, -0.8, 0.8], "HSE06": [14.1, 14.1, 14.1, -0.9, -0.9, 0.9], "PBEsol": [14.2, 14.2, 14.2, -0.7, -0.7, 0.7]}, "relaxation_volume_Å3": {"r²SCAN": 14.8, "HSE06": 15.2, "PBEsol": 15.3}, "relaxation_volume_with_the_Fermi_level_at_the_conduction_band_Å3": {"r²SCAN": 32.2, "HSE06": 33.8, "PBEsol": 31.7}}, "saddle": {"charge": 4, "net_spin_μB": 0, "structure_in_r²SCAN": {"point_group_within_0.1_Å": "1", "in_words": "One Sn lies between the sites, with 5 O at 1.95 to 2.23 Å. One Y lies between the sites, with 4 O at 2.13 to 2.23 Å, 1 O at 2.41 Å and 1 Sn at 3.00 Å. A site of Y, which in the perfect crystal has 6 neighbours at a mean 2.28 Å, is empty, with 1 O at 1.65 Å, 1 O at 1.85 Å, 1 O at 2.41 Å and 3 O at 2.59 to 2.66 Å from its middle. The host's other largest moves are O by 0.80 Å, O by 0.65 Å, O by 0.56 Å and O by 0.47 Å.", "nearest_atoms_Å": ["Sn 0.31 1.52 0.23", "Y -0.40 -1.33 -0.34", "O 1.19 -0.83 1.15", "O -1.09 0.60 -1.09", "O 1.68 1.42 -1.14", "O -1.04 1.27 1.66", "O 1.34 3.07 1.14", "O -1.54 -1.87 1.37", "O 1.31 -1.70 -1.63", "O -0.61 3.19 -0.92", "O -1.16 -3.55 -0.89"]}, "Bader_charges_and_volumes_in_r²SCAN": "Sn +2.34 e and 11.2 Å³; Y +2.11 e and 12.9 Å³", "elastic_dipole_eV": {"r²SCAN": [28.4, 9.4, 25.4, 8.0, -8.2, 1.6], "HSE06": [29.2, 9.8, 26.1, 8.6, -8.0, 1.3], "PBEsol": [28.2, 10.0, 25.3, 7.6, -8.0, 1.9]}, "relaxation_volume_Å3": {"r²SCAN": 22.7, "HSE06": 23.4, "PBEsol": 22.8}, "relaxation_volume_with_the_Fermi_level_at_the_conduction_band_Å3": {"r²SCAN": 40.1, "HSE06": 41.9, "PBEsol": 39.2}}, "hop": {"largest_moves_between_its_ends": "Sn by (0.5, -1.5, 0.5) Å and Y by (-0.9, -0.8, -0.9) Å", "barrier_eV": {"r²SCAN": 1.78, "HSE06": 1.75, "PBEsol": 1.71}, "migration_dipole_eV": {"r²SCAN": [14.6, -4.4, 11.7, 8.0, -8.2, 1.6], "HSE06": [15.1, -4.3, 12.0, 8.6, -8.0, 1.3], "PBEsol": [14.0, -4.1, 11.1, 7.6, -8.0, 1.9]}, "migration_volume_Å3": {"r²SCAN": 7.9, "HSE06": 8.2, "PBEsol": 7.5}, "slopes_of_the_barrier": {"meV_per_%_of_biaxial_strain": {"(0 0 1)": {"r²SCAN": 15, "HSE06": 9, "PBEsol": 15}, "(0 1 0)": {"r²SCAN": -307, "HSE06": -313, "PBEsol": -293}, "(1 0 0)": {"r²SCAN": 75, "HSE06": 71, "PBEsol": 73}}, "meV_per_%_of_strain_under_uniaxial_stress": {"[1 1 0]": {"r²SCAN": -13, "HSE06": -12, "PBEsol": -17}, "[1 -1 0]": {"r²SCAN": 25, "HSE06": 19, "PBEsol": 29}, "[1 0 -1]": {"r²SCAN": -222, "HSE06": -222, "PBEsol": -213}, "[1 0 1]": {"r²SCAN": -25, "HSE06": -29, "PBEsol": -23}, "[0 1 -1]": {"r²SCAN": 125, "HSE06": 131, "PBEsol": 120}, "[0 1 1]": {"r²SCAN": -65, "HSE06": -74, "PBEsol": -61}}}, "classical_rates_with_an_assumed_prefactor_of_1e13_per_s": {"at_400_°C": {"log10_of_hops_per_s": {"r²SCAN": -0.3, "HSE06": -0.1, "PBEsol": 0.2}, "factor_at_1_GPa_of_pressure": {"r²SCAN": 0.43, "HSE06": 0.42, "PBEsol": 0.44}, "range_of_the_methods_in_decades": 0.5}}}, "agreement_of_the_methods": "Each of the defect's volumes and slopes has 3 methods. Of the 14 that aren't close to zero, they agree on every sign, and their range is a median 7% of the largest size. A repeat with r²SCAN in VASP gave no value of the migration volume. Its relaxation didn't finish.", "series_in_r²SCAN": {"hydrostatic_pressure": {"volume_change_%": [-1.5, 0.0, 1.5], "pressure_GPa": [2.31, 0.0, -2.16], "lowest_form": {"mean_distance_from_Sn_to_its_6_nearest_O_Å": [2.107, 2.112, 2.116]}, "saddle": {"mean_distance_from_Sn_to_its_4_nearest_O_Å": [2.027, 2.034, 2.039]}, "barrier_eV": [1.89, 1.782, 1.671]}, "biaxial_strain_on_(0 0 1)_unless_another_is_named": {"strain_%": [-2.0, -1.0, 0.0, 1.0, 2.0], "stress_GPa": [-4.7, -2.29, 0.0, 2.16, 4.2], "volume_change_per_unit_strain": 0.99, "lowest_form": {"mean_distance_from_Sn_to_its_6_nearest_O_Å": [2.105, 2.109, 2.112, 2.115, 2.117]}, "saddle": {"plane": ["(1 0 0)", "(1 0 0)", null, "(0 1 0)", "(0 1 0)"], "mean_distance_from_Sn_to_its_4_nearest_O_Å": [2.027, 2.03, 2.034, 2.04, 2.045]}, "barrier_eV": [1.658, 1.713, 1.782, 1.474, 1.171]}, "uniaxial_stress_along_[1 1 0]_unless_another_is_named": {"strain_%": [-1.0, 0.0, 1.0], "stress_GPa": [-1.81, 0.0, 1.76], "volume_change_per_unit_strain": 0.4, "lowest_form": {"direction": ["[1 -1 0]", null, "[1 1 0]"], "mean_distance_from_Sn_to_its_6_nearest_O_Å": [2.111, 2.112, 2.113]}, "saddle": {"direction": ["[0 1 -1]", null, "[1 0 -1]"], "mean_distance_from_Sn_to_its_4_nearest_O_Å": [2.032, 2.034, 2.035]}, "barrier_eV": [1.666, 1.782, 1.568]}}, "run_times": ["r²SCAN relaxation and search for lower states of the perfect supercell, in our DFT code (160 atoms): 117 s on 16 vCPUs (AMD EPYC).", "r²SCAN relaxation and search for lower states, in our DFT code (161 atoms): 461 s on 16 vCPUs (Intel Xeon).", "r²SCAN relaxations and searches for lower states under strain of the perfect supercell, in our DFT code, 8 runs (160 atoms): 215 to 550 s each on 16 vCPUs (AMD EPYC).", "r²SCAN relaxations and searches for lower states under strain, in our DFT code (161 atoms): 3,421 s on 16 vCPUs (Intel Xeon).", "r²SCAN saddle search and search for lower states, in our DFT code (161 atoms): 1,378 s on 16 vCPUs (Intel Xeon).", "r²SCAN saddle searches and searches for lower states under strain, in our DFT code (161 atoms): 1,900 s on 16 vCPUs (Intel Xeon).", "HSE06 relaxation and search for lower states of the perfect supercell, in our DFT code (160 atoms): 39 s on one H200.", "HSE06 relaxation and search for lower states, in our DFT code (161 atoms): 38 s on one H100.", "HSE06 saddle search and search for lower states, in our DFT code (161 atoms): 44 s on one H100.", "PBEsol relaxation and search for lower states of the perfect supercell, in our DFT code (160 atoms): 136 s on 8 vCPUs (AMD EPYC).", "PBEsol relaxation and search for lower states, in our DFT code (161 atoms): 162 s on 8 vCPUs (Intel Xeon).", "PBEsol saddle search and search for lower states, in our DFT code (161 atoms): 233 s on 8 vCPUs (Intel Xeon)."]}